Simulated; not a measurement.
{"formula": "PrGdAg2O4", "space_group": "P-3m1", "property": "relaxed structure and formation energy", "method": {"name": "r²SCAN", "program": "our DFT code", "known_error": "On compounds of trivalent lanthanides with 4f in the core in our tests, it missed measured volumes by 1.5% and five formation enthalpies by 0.1 eV per atom on average. Its competing phases and elements may have used any of our builds. Put on one zero, their energies agreed within 0.13 meV per atom in nine of ten, but about one magnetic run in fifty ended in another state."}, "notes": ["A learned potential took the relaxation's first steps, and DFT finished it. No distortion of lower symmetry was looked for, except any that an order of spins or orbitals brings, so the crystal may be unstable against one.", "The hull is built from a list of measured and predicted phases of these elements, in the same method. Most of those were relaxed by a learned potential and then loosely by DFT, which in a few left the potential's cell as it was.", "A label such as O1 counts that element's sites, in the structure's order.", "Our list of phases has no other structure of this formula, so none was compared.", "Pr is calculated as trivalent, with its 4f electrons held in the core, so their moment and levels are left out. Its PAW file is pslibrary's, regenerated with an added f projector that was set by agreement with VASP.", "Holding 4f in the core leaves false steps in formation energy from one lanthanide to the next. In our tests against measurement, and relative to La₂O₃, the sesquioxides in plain r²SCAN are bound too weakly by 0.4 eV for each Pr, 0.25 for Nd and 0.1 for Sm, and too strongly by up to 0.1 for Tb to Er and 0.2 for Tm. Gd's and Lu's, with 4f in the valence, are 0.15 and 0.2 too weak on that scale. The steps are smaller in alloys. The energy above the hull mostly cancels these steps. A frozen 4f shell overstates the lanthanides' contraction. In our r²SCAN tests against measured cells, insulators' volumes were typically 2% too large with Pr or Nd and 1 to 2% too small with Dy to Tm, against 0.5% too large with Y, La or Lu. Pr's filled 4f level can really lie above the anions' bands, and narrow the gap greatly. Pr₂O₃'s measured optical gap is 3.9 eV (quoted by Boust et al., arXiv:2110.00400), while in our test HSE06 gave 5.3 with Pr's 4f shell frozen.", "Its gap is called direct or indirect in the zone of the magnetic cell, which is 4 times as large as the crystal's primitive cell and folds its bands.", "The gap in r²SCAN is usually too narrow, unless a real 4f level lies inside it.", "r²SCAN can choose the wrong magnetic order, or give one to a crystal that really has none."], "structure": {"cell": {"a": 3.671, "c": 12.418}, "sites": [["Ag", "2d", "1/3", "2/3", 0.2543], ["Pr", "1a", 0, 0, 0], ["Gd", "1b", 0, 0, 0.5], ["O", "2d", "1/3", "2/3", 0.0895], ["O", "2d", "1/3", "2/3", 0.4192]], "relaxed_in": "r²SCAN", "before_relaxation": {"source": "a calculated one from the Open Quantum Materials Database", "space_group": "P-3m1", "cell": {"a": 3.63, "c": 12.506}, "sites": [["Ag", "2d", "1/3", "2/3", 0.2544], ["Pr", "1a", 0, 0, 0], ["Gd", "1b", 0, 0, 0.5], ["O", "2d", "1/3", "2/3", 0.0897], ["O", "2d", "1/3", "2/3", 0.4193]]}}, "values": {"formation_energy_eV_per_atom": -2.313, "energy_above_hull_meV_per_atom": 29, "band_gap_eV": 2.95, "gap_is_direct": false, "least_direct_gap_eV": 2.97, "density_g_per_cm3": 6.62, "volume_Å3_per_atom": 18.12, "magnetic_order_without_the_4f_moments_of_Pr": "antiferromagnetic", "kind_of_order_is_decided_in_this_method": true, "net_moment_without_the_4f_moments_of_Pr_μB_per_formula_unit": 0.0, "dimensions_of_bonding": 3, "is_polar": false, "nearest_neighbours_Å": {"Ag–O": 2.05, "Gd–O": 2.35, "Pr–O": 2.39}, "neighbours": {"Ag": "2 O at 2.05 Å (180° apart)", "Pr": "6 O at 2.39 Å [PrO₆ octahedron, angles 80 to 100°]", "Gd": "6 O at 2.35 Å [GdO₆ octahedron, angles 77 to 103°]", "O1": "1 Ag at 2.05 Å and 3 Pr at 2.39 Å", "O2": "1 Ag at 2.05 Å and 3 Gd at 2.35 Å"}, "shortest_distances_of_other_pairs_Å": {"Ag–Ag": 3.67, "Pr–Pr": 3.67, "Gd–Gd": 3.67, "Ag–Gd": 3.72, "Ag–Pr": 3.8}, "lowest_mixture_of_other_formulas": [{"formula": "Pr3AgO6", "space_group": "P-1", "share_of_atoms": 0.417, "formation_energy_eV_per_atom": -2.752, "structure_is_from": "OQMD"}, {"formula": "Gd2O3", "space_group": "Ia-3", "share_of_atoms": 0.312, "formation_energy_eV_per_atom": -3.722, "structure_is_from": "the Materials Project"}, {"formula": "Ag3O", "space_group": "P-31m", "share_of_atoms": 0.25, "formation_energy_eV_per_atom": -0.128, "structure_is_from": "the Materials Project"}, {"formula": "Ag", "share_of_atoms": 0.021}], "energy_above_that_mixture_meV_per_atom": 29}, "notes_on_the_results": {"notes": ["Through its 6 O, Pr shares edges with 6 Pr. Through its 6 O, Gd shares edges with 6 Gd. That count leaves out Ag.", "The formation energy is relative to fcc Ag, double hcp Pr, ferromagnetic hcp Gd and O₂ molecules."]}, "run_times": {"relaxation_and_ground_state": ["The learned potential PET-OMat, first guess at the structure, which DFT may not use (8 atoms): 11 s on 4 vCPUs (AMD EPYC).", "Our DFT code, r²SCAN single point, 9 runs (spin-polarised): from 10 s (8 atoms, 98 k-points) to 30 s (16 atoms, 36 k-points, light settings) on 4 vCPUs (Intel Xeon), summing to 3.0 min.", "Our DFT code, r²SCAN single point, 4 runs (spin-polarised): from 10 s (32 atoms, 24 k-points, light settings) to 44 s (32 atoms, 144 k-points) on 16 vCPUs, summing to 1.8 min.", "Our DFT code, r²SCAN relaxation (8 atoms, 98 k-points, spin-polarised, 5 steps): 26 s on 4 vCPUs (Intel Xeon).", "Our DFT code, r²SCAN single point with band energies, 2 runs (32 atoms, 144 k-points, spin-polarised): 48 s (bands at 24 k-points) and 3.1 min (bands at 58 k-points) on 16 vCPUs.", "Together these used 1.8 vCPU-hours."]}}